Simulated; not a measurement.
{"formula": "Sr2Ni3IrGe4", "space_group": "P-4m2", "property": "orbital make-up of the electronic states", "method": {"name": "r²SCAN, with Löwdin's projections of the states", "program": "our DFT code", "known_error": "In our tests on 61 crystals, our DFT code and VASP agreed within 0.05 eV on a centre and 1 point on a share nine times in ten, but another choice of orbitals often changes a share by 10 to 60% of itself, and typically moves a centre by 0.1 eV, or by 0.3 for an early metal's d and 0.7 for a metal's p."}, "notes": ["Our DFT code projects the states on free atoms' orbitals, made orthogonal by Löwdin's method, and our own script averages over energy, so counts and shares are approximate.", "A shell's centre is the mean energy of the middle 80% of its filled states, over all its element's atoms, and its marks are the means around their 10% and 90% points. Its count includes its share of the bonds, so a formally empty shell has one too.", "Energies are from the Fermi level, and states are counted down to −12 eV, or −17 for Ge 4s and Ge 4p. A shell may have gaps between its marks, so its centre is a mean and needn't be a level. Weight in a distant band can pull a mark far out, and the centre too.", "Densities of states are of both spins, and are converged to about 5%, except beside narrow peaks and in dips. Those at the Fermi level are averaged over about 0.1 eV, so beside a steep edge they take in its tail.", "The rest of the states lies in shells that aren't named, such as most elements' outer s, or in no orbital, as between the atoms. Most metals' empty p shells aren't projected on, so their neighbours' counts and shares take in part of that weight.", "The empty d shell of Sr is projected on for the shares, and not for the counts.", "The d shell of Sr is wide enough to take in part of the neighbours' states, so its weight at the Fermi level can be too high.", "These states are calculated without spin–orbit coupling, which would split Ir 5d."], "caution": "The crystal's structure or ground state is in some doubt; see the notes after the results.", "values": {"filled_shells": {"Ni 3d": {"electrons_per_atom": 8.9, "centre_eV": -1.95, "lower_mark_eV": -3.3, "upper_mark_eV": -1.0}, "Ir 5d": {"electrons_per_atom": 8.2, "centre_eV": -3.12, "lower_mark_eV": -5.2, "upper_mark_eV": -1.3}, "Ge 4s": {"electrons_per_atom": 1.5, "centre_eV": -8.9, "lower_mark_eV": -10.7, "upper_mark_eV": -3.8}, "Ge 4p": {"electrons_per_atom": 3.1, "centre_eV": -3.29, "lower_mark_eV": -6.0, "upper_mark_eV": -0.7}}, "states_at_the_fermi_level_per_eV_per_atom": 0.48, "mean_states_per_eV_per_atom_in_ranges_from_the_fermi_level": {"−1.5 to 0 eV": 0.69, "−0.3 to 0 eV": 0.51, "0 to 0.3 eV": 0.45, "0 to 1.5 eV": 0.43}, "shares_at_the_fermi_level_percent": {"Ni 3d": 31, "Ge 4p": 30, "Sr 4d": 16, "Ir 5d": 13, "Ge 4s": 3, "the rest": 7}, "states_at_the_fermi_level_per_eV_per_atom_of_its_element": {"Sr 4d": 0.38, "Ni 3d": 0.49, "Ir 5d": 0.62, "Ge 4s": 0.031, "Ge 4p": 0.37}}, "structure": {"cell": {"a": 4.146, "c": 10.193}, "sites": [["Sr", "2g", 0, 0.5, 0.2565], ["Ni", "1a", 0, 0, 0], ["Ni", "2g", 0, 0.5, 0.6217], ["Ir", "1b", 0.5, 0.5, 0], ["Ge", "1c", 0.5, 0.5, 0.5], ["Ge", "1d", 0, 0, 0.5], ["Ge", "2g", 0, 0.5, 0.8691]], "relaxed_in": "r²SCAN", "starting_structure": "a calculated one from the Alexandria database"}, "ground_state": {"method": "r²SCAN", "program": "our DFT code", "energy_above_hull_meV_per_atom": 38, "magnetic_order": "ferromagnetic", "kind_of_order_is_decided_in_this_method": false}, "notes_on_the_results": {"notes": ["Within 1.5 eV of the Fermi level the density of states, per eV and atom and averaged over about 0.1 eV, is highest (1.45) at the lower end of that range. Within 1.5 eV of the Fermi level it is lowest (0.26) at +1.40 eV.", "The remaining notes are on the crystal's structure and ground state.", "The magnetic order is undecided, since the lowest states are too close to rank with confidence. DFT often gives a metal weak moments that the real one lacks, so this one's may not be real."]}, "run_times": {"this_property": ["Our DFT code, r²SCAN single point with density of states, 2 runs (10 atoms, 324 k-points, 1,792-point k-mesh for the density of states, spin-polarised): 88 to 89 s each on 16 vCPUs (AMD EPYC).", "Of these, the runs added for the analysis of the shells (methods run: r²SCAN) used 23 vCPU-minutes.", "Of these, the runs added for the analysis of the Fermi level (methods run: r²SCAN) used 24 vCPU-minutes.", "A calculation may also rest on runs that weren't added for it."]}}